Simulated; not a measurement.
{"material": "amorphous Nd₀.₆Ga₀.₄O₀.₉₁N₀.₃₉ on InP", "family": "amorphous insulators on silicon, germanium and other cubic channels", "design": {"channel": "InP", "host": "Nd", "guest": "Ga", "share": 0.4, "nitrogen": 0.3}, "what": "one cell of amorphous Nd₀.₆Ga₀.₄O₀.₉₁N₀.₃₉", "formula": "Ga18Nd27N17O42", "method": "Quenched from the melt with the learned potential PET-MAD, which also gave the vibrations, and relaxed with its cell in r²SCAN (our DFT code). The gap with vibrations is from one snapshot, so its difference from the gap at rest is noisy. A gap is at Γ. It passes over one filled level for every 20 anions, and up to as many empty ones that are spread over fewer than ten atoms. The optical permittivity is from r²SCAN in VASP.", "check_against_measurements": {"summary": "This method failed its check, against internal photoemission from one group on 12 channels and photoemission from seven groups on silicon. Between channels, a change in the insulator's conduction edge over the channel's valence edge was 0.68 eV off (root mean square), where 0.5 was allowed and predicting no change gives 0.70. A change of insulator was 0.69 eV off for electrons, against 0.64, and 0.87 for holes, against 0.92. Without silica, both were about twice as far off as predicting no change. Against internal photoemission, the conduction edges of insulators other than silica lay 0.5 eV too low on silicon, on average, and 0.5 eV too high on germanium. Barriers for holes were 0.7 eV too high on average, and Al₂O₃'s and HfO₂'s on silicon 0.9 to 2.3 eV too high. Nine of the alloy channels weren't compared, SiGe among them. The channel's gap, which the barrier for electrons subtracts, is unchecked, as are the density, the permittivity and the bonds.", "properties": {}}, "known_limit": "Where our DFT code holds a lanthanide's 4f shell in the core, it uses pslibrary's PAW files with an added f projector. That projector was set by agreement with VASP, so a repeat in VASP isn't wholly independent.", "caveats": ["The learned potential treated Nd as La. DFT has Nd with its 4f shell in the core, so the edges leave out any 4f levels.", "By our own rule, a cell is partly crystallised if its cations' strongest Bragg peak is over half a perfect crystal's. Glassy ones have 0.15 to 0.4 of it, and some lie between.", "The hybrid's gaps of these glasses can miss those of real films by about 2 eV either way. Silica's is 9.9 eV against a measured 8.9 (Afanas'ev and Stesmans, 2000)."], "quench_ps": 13.8, "partly_crystallised": false, "density_g_cm3": 6.343, "optical_permittivity_zz": 4.547, "gap_ev": {"r2scan": 2.663, "hse06": 3.476, "dielectric_dependent_pbe0": 3.962, "dielectric_dependent_pbe0_with_vibrations": 3.771}, "cations": {"Ga": {"anions_around": 4.056, "median_bond_angstrom": 1.92}, "Nd": {"anions_around": 6.444, "median_bond_angstrom": 2.464}}, "largest_force_left_ev_angstrom": 0.189, "structure_from_learned_potential": {"lattice_angstrom": [[11.816, 0.0, 0.0], [0.0, 11.816, 0.0], [0.0, 0.0, 11.816]], "sites_fractional": [["N", 0.6857, 0.0105, 0.8322], ["Ga", 0.6618, 0.1498, 0.4815], ["Ga", 0.8966, 0.502, 0.2812], ["O", 0.872, 0.6047, 0.4059], ["Ga", 0.8311, 0.9161, 0.5676], ["Nd", 0.2293, 0.5639, 0.27], ["O", 0.9239, 0.2553, 0.0978], ["Ga", 0.346, 0.4778, 0.5079], ["O", 0.7599, 0.3703, 0.9554], ["O", 0.1343, 0.9236, 0.6704], ["Nd", 0.2091, 0.7161, 0.5575], ["O", 0.1493, 0.1297, 0.0906], ["N", 0.3168, 0.5237, 0.8752], ["O", 0.4978, 0.2974, 0.2291], ["Nd", 0.3505, 0.2591, 0.716], ["Ga", 0.3966, 0.6427, 0.8056], ["O", 0.1353, 0.3086, 0.7851], ["O", 0.7498, 0.776, 0.576], ["Nd", 0.9917, 0.7523, 0.2919], ["O", 0.0508, 0.7944, 0.8947], ["O", 0.9419, 0.4029, 0.6288], ["Ga", 0.8478, 0.0439, 0.8034], ["O", 0.1152, 0.9604, 0.2801], ["Nd", 0.1374, 0.511, 0.7712], ["N", 0.733, 0.0433, 0.5744], ["O", 0.2583, 0.407, 0.3865], ["Nd", 0.3178, 0.8537, 0.265], ["O", 0.5053, 0.1339, 0.7248], ["O", 0.512, 0.428, 0.0354], ["O", 0.2472, 0.8974, 0.0441], ["Nd", 0.88, 0.0395, 0.3111], ["Nd", 0.7162, 0.8005, 0.7777], ["Nd", 0.9212, 0.6579, 0.9881], ["O", 0.6241, 0.668, 0.3221], ["O", 0.0336, 0.6876, 0.6654], ["N", 0.2861, 0.732, 0.745], ["O", 0.494, 0.8749, 0.3574], ["Nd", 0.6571, 0.2361, 0.8306], ["N", 0.939, 0.347, 0.3435], ["Ga", 0.6125, 0.0267, 0.6784], ["Nd", 0.3722, 0.2411, 0.3822], ["O", 0.7313, 0.1824, 0.3241], ["N", 0.5138, 0.1116, 0.4416], ["N", 0.7269, 0.4438, 0.286], ["O", 0.9734, 0.0639, 0.9047], ["Nd", 0.5598, 0.0516, 0.2469], ["Ga", 0.2002, 0.0848, 0.2329], ["O", 0.7397, 0.7787, 0.9771], ["Nd", 0.0859, 0.1194, 0.7432], ["Nd", 0.0825, 0.3189, 0.1911], ["Ga", 0.3456, 0.4242, 0.991], ["O", 0.2596, 0.4323, 0.1192], ["Nd", 0.5557, 0.7316, 0.4996], ["Nd", 0.229, 0.7139, 0.9946], ["N", 0.7205, 0.2948, 0.5364], ["Ga", 0.5628, 0.7697, 0.9857], ["O", 0.5966, 0.4031, 0.75], ["O", 0.5911, 0.6455, 0.0812], ["Nd", 0.718, 0.7875, 0.1825], ["Nd", 0.1329, 0.0186, 0.4822], ["N", 0.5366, 0.7058, 0.841], ["N", 0.8494, 0.2046, 0.7706], ["N", 0.4441, 0.3635, 0.5515], ["N", 0.3043, 0.9155, 0.5081], ["Nd", 0.33, 0.0691, 0.0106], ["Ga", 0.6135, 0.0162, 0.973], ["O", 0.3743, 0.2671, 0.9678], ["O", 0.7204, 0.9506, 0.2906], ["Ga", 0.4927, 0.2726, 0.0761], ["O", 0.9049, 0.895, 0.1732], ["O", 0.5237, 0.9061, 0.6225], ["Nd", 0.5137, 0.5368, 0.2107], ["Ga", 0.5959, 0.4089, 0.5867], ["Nd", 0.3385, 0.9242, 0.7177], ["Ga", 0.0258, 0.8284, 0.7421], ["Ga", 0.7877, 0.3256, 0.3905], ["Ga", 0.4491, 0.9728, 0.4792], ["O", 0.8568, 0.6355, 0.1747], ["O", 0.9392, 0.9143, 0.45], ["N", 0.3559, 0.0607, 0.2254], ["Nd", 0.6416, 0.5275, 0.8975], ["Ga", 0.713, 0.5593, 0.3964], ["O", 0.2322, 0.1846, 0.5778], ["N", 0.5378, 0.9097, 0.0588], ["Nd", 0.9515, 0.3125, 0.9102], ["N", 0.893, 0.9145, 0.7191], ["N", 0.6559, 0.5517, 0.5442], ["O", 0.7984, 0.6189, 0.807], ["O", 0.2673, 0.0805, 0.8194], ["Ga", 0.8604, 0.2589, 0.6218], ["Nd", 0.0456, 0.9463, 0.0449], ["O", 0.048, 0.5204, 0.2389], ["O", 0.1706, 0.7326, 0.3614], ["O", 0.3522, 0.6784, 0.1622], ["Nd", 0.7434, 0.2987, 0.141], ["O", 0.3797, 0.6194, 0.4475], ["O", 0.2089, 0.5043, 0.5871], ["Nd", 0.0868, 0.3359, 0.4992], ["Nd", 0.8554, 0.5859, 0.6153], ["O", 0.1538, 0.1929, 0.3387], ["O", 0.9854, 0.1716, 0.559], ["O", 0.0821, 0.7302, 0.1117], ["O", 0.0166, 0.4998, 0.9277], ["N", 0.6058, 0.1642, 0.0369]]}, "structure_after_r2scan": {"lattice_angstrom": [[11.784, -0.104, -0.152], [-0.104, 11.529, 0.14], [-0.152, 0.14, 11.682]], "sites_fractional": [["N", 0.6872, 0.0144, 0.8279], ["Ga", 0.6614, 0.1516, 0.4855], ["Ga", 0.899, 0.5026, 0.2762], ["O", 0.887, 0.6115, 0.4029], ["Ga", 0.8387, 0.9196, 0.5736], ["Nd", 0.2048, 0.5736, 0.2416], ["O", 0.8863, 0.1993, 0.1372], ["Ga", 0.3636, 0.4959, 0.5152], ["O", 0.7681, 0.3584, 0.9716], ["O", 0.1391, 0.9183, 0.6747], ["Nd", 0.2096, 0.7233, 0.5702], ["O", 0.1311, 0.1371, 0.0918], ["N", 0.3502, 0.4683, 0.8], ["O", 0.5057, 0.2966, 0.2298], ["Nd", 0.352, 0.2659, 0.7115], ["Ga", 0.4055, 0.6242, 0.7565], ["O", 0.1465, 0.3013, 0.7412], ["O", 0.7582, 0.7729, 0.5953], ["Nd", 0.9896, 0.7658, 0.3025], ["O", 0.0603, 0.788, 0.9111], ["O", 0.9502, 0.4137, 0.6313], ["Ga", 0.8473, 0.0465, 0.8067], ["O", 0.1087, 0.9733, 0.2874], ["Nd", 0.1411, 0.4968, 0.7633], ["N", 0.7255, 0.0306, 0.5692], ["O", 0.3478, 0.4776, 0.351], ["Nd", 0.3011, 0.8596, 0.2846], ["O", 0.5115, 0.1427, 0.7267], ["O", 0.5236, 0.4129, 0.024], ["O", 0.2325, 0.9072, 0.0736], ["Nd", 0.8628, 0.034, 0.2925], ["Nd", 0.7341, 0.8016, 0.7971], ["Nd", 0.9672, 0.6205, 0.0127], ["O", 0.6106, 0.664, 0.3122], ["O", 0.0342, 0.6819, 0.6733], ["N", 0.2796, 0.7224, 0.7813], ["O", 0.4867, 0.8773, 0.3684], ["Nd", 0.6563, 0.2324, 0.8418], ["N", 0.9506, 0.3545, 0.3628], ["Ga", 0.6106, 0.0268, 0.6798], ["Nd", 0.3784, 0.2586, 0.3884], ["O", 0.7271, 0.1779, 0.329], ["N", 0.5087, 0.1189, 0.4473], ["N", 0.7398, 0.4397, 0.2808], ["O", 0.9774, 0.069, 0.911], ["Nd", 0.5496, 0.0508, 0.2619], ["Ga", 0.2034, 0.096, 0.2289], ["O", 0.6673, 0.8543, 0.9922], ["Nd", 0.088, 0.1099, 0.7484], ["Nd", 0.0448, 0.2927, 0.2027], ["Ga", 0.3626, 0.4324, 0.9544], ["O", 0.3042, 0.5221, 0.0667], ["Nd", 0.5727, 0.7413, 0.5095], ["Nd", 0.2592, 0.7362, 0.9948], ["N", 0.7287, 0.2957, 0.538], ["Ga", 0.5301, 0.7668, 0.9435], ["O", 0.6291, 0.4045, 0.7495], ["O", 0.5691, 0.6533, 0.0559], ["Nd", 0.7143, 0.7708, 0.1671], ["Nd", 0.1328, 0.0275, 0.4838], ["N", 0.5537, 0.6866, 0.8037], ["N", 0.8495, 0.2107, 0.7798], ["N", 0.4511, 0.366, 0.5536], ["N", 0.2914, 0.9115, 0.5022], ["Nd", 0.3294, 0.0633, 0.0068], ["Ga", 0.5876, 0.9954, 0.9563], ["O", 0.3459, 0.2715, 0.9869], ["O", 0.7048, 0.9345, 0.2684], ["Ga", 0.4746, 0.262, 0.0796], ["O", 0.9001, 0.8873, 0.1681], ["O", 0.5107, 0.9084, 0.6262], ["Nd", 0.4815, 0.541, 0.1935], ["Ga", 0.6064, 0.4074, 0.5889], ["Nd", 0.3436, 0.9173, 0.7383], ["Ga", 0.0334, 0.8223, 0.7553], ["Ga", 0.7973, 0.3237, 0.3937], ["Ga", 0.4376, 0.9759, 0.4873], ["O", 0.8625, 0.6419, 0.1785], ["O", 0.9371, 0.9159, 0.4479], ["N", 0.3556, 0.0674, 0.2251], ["Nd", 0.6485, 0.525, 0.9026], ["Ga", 0.7005, 0.553, 0.3827], ["O", 0.2422, 0.1883, 0.5564], ["N", 0.4432, 0.9049, 0.9384], ["Nd", 0.9431, 0.283, 0.9389], ["N", 0.9042, 0.9182, 0.7273], ["N", 0.6655, 0.5522, 0.5347], ["O", 0.808, 0.6446, 0.8863], ["O", 0.2693, 0.0812, 0.8158], ["Ga", 0.8665, 0.2683, 0.6312], ["Nd", 0.0446, 0.9426, 0.0534], ["O", 0.0284, 0.4883, 0.1772], ["O", 0.1673, 0.714, 0.373], ["O", 0.3531, 0.6987, 0.1915], ["Nd", 0.7118, 0.2903, 0.1472], ["O", 0.4052, 0.6413, 0.5762], ["O", 0.2078, 0.5026, 0.5605], ["Nd", 0.0959, 0.3305, 0.5176], ["Nd", 0.8642, 0.5908, 0.5956], ["O", 0.171, 0.2148, 0.3354], ["O", 0.9874, 0.1691, 0.5736], ["O", 0.1015, 0.7188, 0.1339], ["O", 0.0342, 0.4612, 0.9224], ["N", 0.5768, 0.1398, 0.0414]]}, "run_times": ["r²SCAN and HSE06 on the channel's crystal in our DFT code (8 atoms): 28 s on 16 vCPUs (AMD EPYC).", "melt, quench and vibrations of the glass with PET-MAD, 6 runs (104 atoms): 2,461 to 2,676 s each on 4 vCPUs (AMD EPYC).", "r²SCAN relaxation of the glass in our DFT code, 6 runs (104 atoms): 137 to 1,265 s each on 16 vCPUs (AMD EPYC, Intel Xeon).", "levels of the glass in our DFT code, once with HSE06 and twice with dielectric-dependent PBE0, 6 runs (104 atoms): 295 to 627 s each on 16 vCPUs (AMD EPYC, Intel Xeon).", "melt and quench of the insulator on the channel with PET-MAD, 10 runs (248 atoms): 745 to 1,504 s each on 16 vCPUs (AMD EPYC, Intel Xeon).", "r²SCAN relaxation of the stack in our DFT code, 10 runs (248 atoms): 373 to 934 s each on 16 vCPUs (AMD EPYC, Intel Xeon)."]}